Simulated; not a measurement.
{"property": "migration barrier of a dopant or an impurity", "host": "La2O3", "host_structure": "hexagonal", "guest": "Au", "defect": "interstitial Au", "charge": 1, "unpaired_electrons": 0, "choice_of_charge": "A rough first look in r²SCAN tried the charges +3, +1 and −1. This one was taken as the lowest of those over part of the gap. It needn't be the stable one at a given Fermi level.", "definition": "The highest point of the lowest path that was found on which the guest can travel without end in at least one direction, counted from the defect's lowest form (a form is a relaxed local minimum), at a fixed charge and spin. As for diffusion in equilibrium, the path needn't pass through that form, though a guest that starts there has to get out of it first. The guest may take a host atom's site while that atom stays beside it (within 3.3 Å for the lowest form, unless the path has a lower one, and about 4.7 Å on the way, or 0.3 Å more in the larger cell). It leaves out the energy to form the defect, and any trapping at others.", "method": "Plane-wave PAW DFT in our DFT code, on the host's r²SCAN lattice, with the supercell fixed and all atoms free. Forms were relaxed from many starts and joined by climbing-image elastic bands, in r²SCAN at 420 eV, in 90 sites with one mean-value k-point. The search then went on from its low forms and hops in 240 sites with the Γ point. In all it took 198 relaxations and 124 bands in r²SCAN. r²SCAN's barrier is from single points on the deciding structures, at 520 eV with one mean-value k-point. HSE06's adds to each of those the change from r²SCAN to HSE06 in the 90-site cell, where both relaxed the forms and the bands. HSE06 had no search of its own. The barrier has no spin polarisation. Single points at 420 eV, with the searches' k-points, then tested the lowest form and the highest saddle against r²SCAN's triplet and, if that lay under 2.5 eV above, against a start with opposite spins. Warnings about magnetism can come from those. A charged cell has a uniform background, and no correction, which would nearly cancel in a barrier. There is no zero-point, thermal, spin–orbit or added dispersion term.", "known_errors": "Against measured barriers of interstitials, r²SCAN missed 13 in covalent semiconductors, mostly silicon, by 0.11 eV on average (at worst 0.75 too low); 5 of H, Li and He in TiO₂, SnO₂ and In₂O₃ by 0.42 eV on average (at worst 1.15 too low); and 10 loosely measured ones, most in nitrides, by 0.43 eV on average (at worst 1.15 too low). HSE06 did about as well. None was of a halogen or in HfO₂, ZrO₂ or Al₂O₃, and a measured barrier can include trapping or be along a harder direction. The search can miss a lower form or path. A second one, with other random starts and twice the effort, moved 3 of 97 barriers by over 0.1 eV. VASP, on the same structures, came within 0.02 eV of 18 r²SCAN barriers of closed-shell defects in hosts with a gap, on average, and 0.11 at worst.", "migration_barrier_eV": {"r2SCAN": 0.48, "HSE06": 0.53}, "r2SCAN_barrier_is_for_travel": "within the (0 0 1) plane", "directions": {"about": "These are r²SCAN's as relaxed, and those by extent count from form A. Directions and planes are in the conventional cell, and stand for their equivalents, which together may span more dimensions than one path does. All but the lowest had a lighter search, and so are upper bounds.", "r2SCAN_barriers_by_extent_of_travel_eV": {"within the (0 0 1) plane": 0.48, "in all three dimensions": 1.49}}, "path": {"about": "Structures and energies here are r²SCAN's as relaxed, before the final single points, and energies count from form A. A letter stands for all of a form's copies by symmetry, and a hop may be taken either way. Up to five of the lowest forms are listed, with those on the path. Other atoms than those named may lie well off their sites.", "forms": {"A": {"r2SCAN_energy_eV": 0.0, "is": "Au between the sites. Nearest to the guest are 2 O at 2.00 Å."}, "B": {"r2SCAN_energy_eV": 0.13, "is": "Au between the sites. Nearest to the guest are 2 O at 2.08 Å."}, "C": {"r2SCAN_energy_eV": 0.36, "is": "Au between the sites. Nearest to the guest are 2 O at 2.15 to 2.16 Å and 4 O at 2.62 Å."}, "D": {"r2SCAN_energy_eV": 0.42, "is": "Au between the sites. Nearest to the guest are 2 O at 2.05 Å."}, "E": {"r2SCAN_energy_eV": 0.43, "is": "Au between the sites. Nearest to the guest are 6 O at 2.46 to 2.48 Å and at least 6 La at 2.93 to 2.94 Å."}}, "hops": [{"hop": 1, "between": ["A", "B"], "largest_moves": "Au by 1.6 Å", "r2SCAN_energies_along_it_eV": [0.0, 0.13, 0.48, 0.28, 0.13], "is_the_highest": true}, {"hop": 2, "between": ["B", "B"], "largest_moves": "O by 1.0 Å, O by 1.0 Å, O by 1.0 Å, O by 1.0 Å and Au by 0.8 Å", "r2SCAN_energies_along_it_eV": [0.13, 0.25, 0.32, 0.37, 0.37, 0.32, 0.22, 0.13]}], "a_sequence_of_hops_that_repeats": [1, 2, 1], "at_the_highest_saddle": "Nearest to the guest are 2 O at 2.23 Å and 2 O at 2.44 Å."}, "r2SCAN_as_relaxed_by_sites_in_the_supercell_eV": {"90": 0.44, "240": 0.48, "90, for the larger cell's form and saddle": 0.44}, "structures": {"about": "The cells are the host's r²SCAN ones. The atoms are those within 4.5 Å of the guest, in Å from it, as r²SCAN relaxed them. The saddle needn't lie beside the lowest form.", "space_group": "P-3m1 (164)", "conventional_cell_ang": [[3.936, 0.0, 0.0], [-1.968, 3.408, 0.0], [0.0, 0.0, 6.124]], "supercell_ang": [[15.743, 0.0, 0.0], [-7.872, 13.634, 0.0], [0.0, 0.0, 18.372]], "lowest_form": ["Au 0.00 0.00 0.00", "O 0.88 -0.51 -1.72", "O -0.88 0.51 1.73", "La 1.30 -0.75 2.31", "La -1.29 0.74 -2.33", "O -1.09 2.70 -0.95", "O -2.89 -0.41 -0.95", "O 2.89 0.40 0.94", "O 1.10 -2.71 0.94", "La -1.02 2.90 1.54", "La -3.02 -0.57 1.54", "La 3.03 0.56 -1.55", "La 1.03 -2.91 -1.55", "O 1.30 1.80 3.22", "O -0.91 -2.03 3.22", "O 0.92 2.01 -3.23", "O -1.28 -1.81 -3.23", "O 0.95 3.93 0.87", "O -2.93 -2.79 0.87", "O 2.94 2.78 -0.88", "O -0.94 -3.94 -0.88", "La 2.93 2.77 1.56", "La 0.94 3.91 -1.58", "La -0.94 -3.92 1.56", "La -2.92 -2.78 -1.58"], "highest_saddle": ["Au 0.00 0.00 0.00", "O -1.44 -0.38 1.67", "O 0.39 -1.43 -1.67", "O 2.23 -0.51 0.84", "O -1.56 1.68 -0.84", "La -1.78 -0.41 -2.17", "La 0.53 -1.74 2.17", "La 2.54 -0.38 -1.69", "La -1.60 2.01 1.69", "O 0.40 3.03 0.91", "O 2.42 1.86 -0.91", "La 0.41 2.98 -1.56", "La 2.37 1.84 1.56", "O 0.43 1.05 -3.25", "O 0.70 0.90 3.25", "O 0.46 -3.66 0.88", "O -3.40 -1.44 -0.88", "La 0.43 -3.80 -1.56", "La -3.51 -1.53 1.56"]}, "warnings_in_any_run_including_those_set_aside": {"cutoff_below_recommended": "The cutoff of 420 eV is below the recommended 500 eV.", "lost_moment": "An atom or the cell lost its initial magnetic moment.", "changed_spin": "The magnetic moment of an atom or the cell changed by 0.2 Bohr magnetons between two SCF runs.", "neb_end_point": "The last end point is at least 0.198 eV higher than another geometry on the same side of the energy maximum, so the barrier from this end point is underestimated.", "barrier_in_doubt": "The path is highest at an end point, so it has no barrier, to the accuracy of force_tolerance."}, "run_times": ["a first look at one charge, with several r²SCAN relaxations side by side, in our DFT code (91 atoms): 779 s on 16 vCPUs (AMD EPYC).", "a stretch of the search, which is many r²SCAN relaxations and elastic bands, in our DFT code, 7 runs (91 to 241 atoms): 694 to 7,198 s each on 16 vCPUs (AMD EPYC).", "r²SCAN single point, in our DFT code, 2 runs (91 atoms): 34 to 40 s each on 16 vCPUs (AMD EPYC).", "r²SCAN single point, at the higher cutoff and on the finer mesh, in our DFT code, 4 runs (241 atoms): 146 to 277 s each on 16 vCPUs (AMD EPYC).", "relaxations in r²SCAN and then in HSE06, in our DFT code, 2 runs (91 atoms): 136 to 150 s each on 16 vCPUs (AMD EPYC).", "elastic bands in r²SCAN and then in HSE06, with their ends' relaxations, in our DFT code, 2 runs (91 atoms): 616 to 757 s each on 16 vCPUs (AMD EPYC).", "HSE06 single point, in our DFT code (91 atoms): 87 s on 16 vCPUs (AMD EPYC).", "r²SCAN single points that test a closed shell against spin-polarised states, in our DFT code (241 atoms): 462 s on 16 vCPUs (AMD EPYC).", "r²SCAN and HSE06 single points that test a closed shell against spin-polarised states, in our DFT code, 2 runs (91 atoms): 305 to 370 s each on 16 vCPUs (AMD EPYC)."]}